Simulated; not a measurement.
{"formula": "Y5Ir4Ge10", "space_group": "P4/mbm", "property": "relaxed structure and formation energy", "method": {"name": "r²SCAN", "program": "dft", "known_error": "On alloys and other crystals with few anions or none in our tests, it missed measured formation enthalpies by 0.05 eV per atom and volumes by 1.5% on average. Its competing phases and elements may have used any of our builds. Put on one zero, their energies agreed within 0.13 meV per atom in nine of ten, but about one magnetic run in fifty ended in another state."}, "notes": ["A learned potential took the relaxation's first steps, and DFT finished it. No distortion of lower symmetry was looked for, except any that an order of spins or orbitals brings, so the crystal may be unstable against one.", "The values with spin–orbit coupling rest on a further run, with no atom moved. All the others leave it out.", "The hull is built from a list of measured and predicted phases of these elements, in the same method. Most of those were relaxed by a learned potential and then loosely by DFT, which in a few left the potential's cell as it was.", "In our tests the cohesive energies of 22 transition metals missed by 0.4 eV per atom on average, and a compound carries its elements' errors in proportion.", "The states at the Fermi level are averaged over about 0.1 eV.", "A label such as Y1 counts that element's sites, in the structure's order.", "The formation energy is relative to hcp Y (ferromagnetic in r²SCAN, unlike the real metal; the moments lower that metal by about 40 meV per Y atom), fcc Ir and diamond Ge.", "Our list of phases has no other structure of this formula, so none was compared."], "structure": {"cell": {"a": 12.965, "c": 4.327}, "sites": [["Y", "2a", 0, 0, 0], ["Y", "4h", 0.1147, 0.6147, 0.5], ["Y", "4h", 0.3261, 0.8261, 0.5], ["Ir", "8i", 0.0201, 0.2451, 0], ["Ge", "4g", 0.4326, 0.9326, 0], ["Ge", "8i", 0.1635, 0.7994, 0], ["Ge", "8j", 0.0052, 0.1566, 0.5]], "relaxed_in": "r²SCAN", "before_relaxation": {"source": "a calculated one from the Materials Project", "space_group": "P4/mbm", "cell": {"a": 13.039, "c": 4.359}, "sites": [["Y", "2a", 0, 0, 0], ["Y", "4h", 0.116, 0.616, 0.5], ["Y", "4h", 0.3257, 0.8257, 0.5], ["Ir", "8i", 0.0212, 0.246, 0], ["Ge", "4g", 0.4335, 0.9335, 0], ["Ge", "8i", 0.1629, 0.7999, 0], ["Ge", "8j", 0.0086, 0.1569, 0.5]]}}, "values": {"formation_energy_eV_per_atom": -0.842, "energy_above_hull_meV_per_atom": 4, "cohesive_energy_eV_per_atom": 5.47, "band_gap_eV": 0.0, "states_at_fermi_level_per_eV_per_atom": 0.35, "unenhanced_sommerfeld_coefficient_mJ_per_K2_per_mol_of_atoms": 0.81, "density_g_per_cm3": 8.86, "volume_Å3_per_atom": 19.14, "magnetic_order": "none", "formation_energy_with_spin_orbit_eV_per_atom": -0.837, "band_gap_with_spin_orbit_eV": 0.0, "states_at_fermi_level_with_spin_orbit_per_eV_per_atom": 0.37, "dimensions_of_bonding": 3, "is_polar": false, "nearest_neighbours_Å": {"Ir–Ge": 2.45, "Ge–Ge": 2.47, "Y–Ge": 2.91}, "neighbours": {"Y1": "12 Ge (8 at 2.97 and 4 at 3.36 Å) and 4 Ir at 3.19 Å", "Y2": "10 Ge (4 at 3.26, 4 at 3.29 and 2 at 3.35 Å), 4 Ir at 3.32 Å and 3 Y (2 at 3.82 and 1 at 3.88 Å)", "Y3": "8 Ge (2 at 2.91, 4 at 3.04 and 2 at 3.10 Å), 4 Ir at 3.12 Å and 3 Y (2 at 3.82 and 1 at 3.88 Å)", "Ir": "5 Ge at 2.45 to 2.57 Å and 5 Y (2 at 3.12, 1 at 3.19 and 2 at 3.32 Å)", "Ge1": "1 Ge at 2.47 Å, 2 Ir at 2.51 Å and 6 Y (2 at 2.91 and 4 at 3.26 Å)", "Ge2": "2 Ir at 2.45 and 2.57 Å, 1 Ge at 2.49 Å and 5 Y (2 at 3.04, 2 at 3.29 and 1 at 3.36 Å) [4 more Ge at 3.13 to 3.33 Å]", "Ge3": "2 Ir at 2.46 Å (123° apart), 6 Ge (2 at 2.87, 2 at 3.13 and 2 at 3.33 Å) and 4 Y (2 at 2.97, 1 at 3.10 and 1 at 3.35 Å)"}, "lowest_mixture_of_other_formulas": [{"formula": "YIrGe2", "space_group": "Immm", "share_of_atoms": 0.8, "formation_energy_eV_per_atom": -0.875, "structure_is_from": "the Materials Project"}, {"formula": "Y2Ge3", "space_group": "Fmmm", "share_of_atoms": 0.105, "formation_energy_eV_per_atom": -0.826, "structure_is_from": "our own calculations"}, {"formula": "Y2IrGe6", "space_group": "Cmce", "share_of_atoms": 0.095, "formation_energy_eV_per_atom": -0.633, "structure_is_by_analogy": true}], "energy_above_that_mixture_meV_per_atom": 4}, "measured": ["Measured: band gap 0 eV (tP38 (Co4Sc5Si10 type), a metal, no gap)."], "notes_on_the_results": {"notes": ["The relaxed crystal is itself among the listed phases, one from the Materials Project, and the Materials Project or the COD lists a sample in its space group.", "No lower state came from starting with parallel or opposed spins."]}, "run_times": {"relaxation_and_ground_state": ["The learned potential PET-MAD, first guess at the structure, which DFT may not use (38 atoms): 12 s on 4 vCPUs (Intel Xeon).", "r²SCAN single point, 4 runs (38 atoms): from 22 s (12 k-points, spin-polarised) to 29 s (72 k-points, spin-polarised, light settings) on 16 vCPUs, summing to 1.8 min.", "r²SCAN single point, 7 runs (light settings): from 34 s (38 atoms, 72 k-points) to 5.0 min (76 atoms, 36 k-points, spin-polarised) on 4 vCPUs, summing to 15 min.", "r²SCAN relaxation (38 atoms, 81 k-points, 5 steps): 4 s on one H100 GPU.", "r²SCAN relaxation (38 atoms, 126 k-points, 4 steps): 34 s on 16 vCPUs (AMD EPYC).", "r²SCAN single point with band energies (38 atoms, 81 k-points, bands at 56 k-points): 45 s on 16 vCPUs (AMD EPYC).", "r²SCAN single point with density of states (38 atoms, 32 k-points, 256-point k-mesh for the density of states): 3 s on one H100 GPU.", "r²SCAN+SOC single point with density of states (38 atoms, 32 k-points, 256-point k-mesh for the density of states): 6 s on one H100 GPU.", "Together these used 1.9 vCPU-hours and 14 s of an H100."]}}